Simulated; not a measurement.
{"formula": "SnO2", "space_group": "P4_2/mnm", "property": "Seebeck coefficient against doping and temperature", "of": {"carriers": "electrons"}, "method": {"name": "Boltzmann equation at a constant relaxation time, on r²SCAN's bands with spin–orbit coupling", "program": "The DFT code and BoltzTraP2 26.3.1"}, "notes": ["BoltzTraP2 interpolated the bands from 99 k-points that symmetry leaves distinct, and misses further points near the edges by about 1 meV.", "Each mass is that of one parabolic band with as many electrons and the same conductivity or Seebeck coefficient.", "The values without an axis are for grains of all orientations side by side.", "While one sign of carrier conducts, the coefficient depends on how the relaxation time changes with energy, and not on its length. The second set of values has scattering in proportion to the density of states, which in doped crystals missed measurements by more, nearly always falling short, and sometimes had the wrong sign.", "The highest power factor is sought among the dopings of 10¹⁷ to 10²¹ per cm³ that give the coefficient the carriers' own sign, and leave the Fermi level within 0.5 eV of the gap.", "Doping only moves the Fermi level in the static crystal's bands, which is crude at 10²¹ per cm³. Phonon drag and polarons are left out, and whether the crystal can be so doped or so heated isn't calculated.", "The remaining notes are on the crystal's structure and ground state.", "The gap of an oxide of Zn, Cd, In or tetravalent Sn in r²SCAN is often half the real one."], "caution": "Some of these results are doubtful; see the notes after them.", "values": {"net_doping_per_cm3": [1e+18, 1e+19, 1e+20, 1e+21], "seebeck_coefficient_microvolt_per_K": {"300 K": [-300, -126, -33, null], "600 K": [-390, -201, -64, null], "900 K": [-444, -251, -93, null]}, "seebeck_coefficient_with_scattering_by_density_of_states_microvolt_per_K": {"300 K": [-252, -90, -17, null], "600 K": [-340, -156, -35, null], "900 K": [-392, -201, -55, null]}, "seebeck_coefficient_by_axis_microvolt_per_K": {"a": {"300 K": [-300, -125, -33, null], "600 K": [-390, -201, -64, null], "900 K": [-444, -251, -93, null]}, "c": {"300 K": [-300, -126, -33, null], "600 K": [-390, -201, -65, null], "900 K": [-444, -251, -94, null]}}, "conductivity_over_relaxation_time_1e18_per_ohm_m_s": {"300 K": [0.13, 1.2, 11, null], "600 K": [0.12, 1.2, 11, null], "900 K": [0.12, 1.1, 10, null]}, "conductivity_over_relaxation_time_by_axis_1e18_per_ohm_m_s": {"a": {"300 K": [0.12, 1.2, 10, null], "600 K": [0.11, 1.1, 10, null], "900 K": [0.11, 1.1, 9.8, null]}, "c": {"300 K": [0.14, 1.4, 12, null], "600 K": [0.14, 1.3, 12, null], "900 K": [0.13, 1.3, 12, null]}}, "undoped_seebeck_coefficient_microvolt_per_K": {"900 K": -814}, "undoped_seebeck_coefficient_with_scattering_by_density_of_states_microvolt_per_K": {"900 K": -1003}, "undoped_seebeck_coefficient_by_axis_microvolt_per_K": {"a": {"900 K": -782}, "c": {"900 K": -871}}, "undoped_conductivity_over_relaxation_time_1e18_per_ohm_m_s": {"900 K": 9e-05}, "undoped_conductivity_over_relaxation_time_by_axis_1e18_per_ohm_m_s": {"a": {"900 K": 8.6e-05}, "c": {"900 K": 9.9e-05}}, "undoped_carriers_of_each_sign_per_cm3": {"900 K": 690000000000000.0}, "fermi_level_above_the_conduction_band_bottom_eV": {"300 K": [-0.02, 0.07, 0.33, null], "600 K": [-0.1, 0.04, 0.32, null], "900 K": [-0.2, -0.01, 0.31, null]}, "conductivity_mass_in_electron_masses": {"300 K": [0.23, 0.23, 0.26, null], "600 K": [0.23, 0.24, 0.27, null], "900 K": [0.24, 0.25, 0.27, null]}, "seebeck_mass_in_electron_masses": {"300 K": [0.22, 0.22, 0.23, null], "600 K": [0.22, 0.22, 0.24, null], "900 K": [0.23, 0.23, 0.24, null]}, "highest_power_factor_over_relaxation_time_1e10_W_per_m_K2_s": {"300 K": 1.9, "600 K": 5.4, "900 K": 9.7}, "doping_at_that_power_factor_per_cm3": {"300 K": 9e+18, "600 K": 3e+19, "900 K": 5e+19}, "seebeck_coefficient_at_that_power_factor_microvolt_per_K": {"300 K": -133, "600 K": -133, "900 K": -133}, "gap_of_these_bands_eV": 1.77}, "structure": {"cell": {"a": 4.76, "c": 3.201}, "sites": [["Sn", "2a", 0, 0, 0], ["O", "4f", 0.3059, 0.3059, 0]], "relaxed_in": "r²SCAN", "starting_structure": "a calculated one from the Materials Project"}, "ground_state": {"method": "r²SCAN", "program": "dft", "energy_above_hull_meV_per_atom": 0, "magnetic_order": "none"}, "notes_on_the_results": {"notes": ["The bands have a gap of 1.77 eV, against a gap of 1.77 eV without spin–orbit coupling.", "Within 0.3 eV of their bottom, the conduction bands have minima at Γ (one valley).", "The undoped values hang on the gap, and the coefficient above all on the assumption that electrons and holes have the same relaxation time. At 900 K they hold only for a perfect crystal, since a real one's defects can outnumber so few carriers. At 900 K the coefficient can be tens of μV/K off, since the sums count no state over 18 kT from the Fermi level. At 300 and 600 K the gap is too wide for the sums to give them.", "A null Seebeck coefficient at one doping is where the Fermi level would lie over 0.5 eV beyond the gap, which wasn't calculated.", "The remaining notes are on the crystal's structure and ground state.", "The crystal's relaxation began in space group Pnnm with 6 atoms in the primitive cell, and ended within 0.03 Å of the higher symmetry of space group P4_2/mnm."], "on_the_method": {"known_error": "In our only tests with gaps over 1 eV in r²SCAN, on three oxides and TiCoSb, whose gaps reach 2.2 eV, it fell short of all 14 measured coefficients, typically by a third."}}, "run_times": {"this_property": ["r²SCAN+SOC single point with band energies, 4 runs (6 atoms, 175 k-points): from 8 s (bands at 3 k-points) to 16 s (bands at 64 k-points) on 4 vCPUs (Intel Xeon), summing to 46 s.", "BoltzTraP2, band interpolation and Boltzmann transport (6 atoms, 6 bands, 99 irreducible k-points): 13 s on 4 vCPUs (AMD EPYC).", "BoltzTraP2, band interpolation and search for valleys (6 atoms, 6 bands, 99 irreducible k-points): 8 s on 4 vCPUs (AMD EPYC).", "Together these used 4.5 vCPU-minutes."]}}